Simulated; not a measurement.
{"formula": "GaTaO4", "space_group": "Pna2_1", "property": "spin–orbit splittings at the band edges", "method": {"name": "r²SCAN with spin–orbit coupling", "program": "dft", "known_error": "In our tests on 11 semiconductors with no atom heavier than tellurium, r²SCAN's split-off energies were typically 5% under the measured ones (in Carrier and Wei, arXiv:cond-mat/0403409), while its gaps are usually too narrow, and its spin splittings have had only one test against measurement (Sakano et al., arXiv:1205.3005)."}, "notes": ["The bands, and so the gap, were made self-consistent with spin–orbit coupling, with no atom moved.", "Coordinates of k are in the reciprocal axes of the conventional cell.", "The remaining notes are on the crystal's structure and ground state.", "In a wide-gap oxide of Ti, V, Nb, Ta, Mo or W, the gap in r²SCAN is typically 0 to 15% below the measured edge of absorption, by our tests."], "caution": "The crystal's structure or ground state is in some doubt; see the notes after the results.", "structure": {"cell": {"a": 5.57, "b": 9.259, "c": 4.956}, "sites": [["Ga", "4a", 0.0677, 0.1208, 0], ["Ta", "4a", 0.0834, 0.6273, 0.0176], ["O", "4a", 0.1222, 0.2372, 0.3297], ["O", "4a", 0.1371, 0.5089, 0.675], ["O", "4a", 0.1389, 0.0131, 0.6716], ["O", "4a", 0.1463, 0.7412, 0.3314]], "relaxed_in": "r²SCAN", "starting_structure": "a calculated one from the Materials Project"}, "values": {"r²SCAN_gap_without_the_coupling_eV": 3.78, "r²SCAN_gap_with_the_coupling_eV": 3.72, "valence_top_at": "near k = (0.08, 0, 0)", "conduction_bottom_at": "zone-boundary point k = (0, 0.5, 0.5)", "valence_spin_splitting_meV": 3, "conduction_spin_splitting_meV": 0, "conduction_spin_splitting_coefficient_α_eV_Å": 0.07}, "measured": ["Measured on GaTaO4 (P2/c): band gap 4.61 eV (powder, diffuse reflectance)."], "ground_state": {"method": "r²SCAN", "program": "dft", "energy_above_hull_meV_per_atom": 32, "magnetic_order": "none"}, "notes_on_the_results": {"notes": ["Without the coupling, neither edge is a threefold level that lies clear of the other bands, so no split-off energy is given.", "Spins at the valence edge: the band's two branches lie 3.0 meV apart. The edge lies 0.094 Å⁻¹ from Γ, where time reversal makes them meet, and 4.1 meV higher than the band there. That is more than the splitting, so the edge has been moved by something else, and no linear coefficient describes it.", "Spins at the conduction edge: the band's two branches lie within 1 meV of each other. Near the zone-boundary point k = (0, 0.5, 0.5) they part by 2αk, with a linear coefficient α of 0.07 eV Å along [0 0 1] and next to nothing across it. The two branches carry next to no spin.", "The remaining notes are on the crystal's structure and ground state.", "The crystal lies 32 meV per atom above another structure of this formula, one built by analogy with a form of InTaO₄, in space group P2/c."]}, "run_times": {"this_property": ["r²SCAN+SOC single point with band energies (24 atoms, 36 k-points, with a search for the band edges over many further k-points): 86 s on 16 vCPUs (AMD EPYC)."]}}